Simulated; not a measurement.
{"formula": "BaLaPt8B2", "space_group": "P6/mmm", "property": "orbital make-up of the electronic states", "method": {"name": "r²SCAN, with Löwdin's projections of the states", "program": "our DFT code", "known_error": "In our tests on 61 crystals, our DFT code and VASP agreed within 0.05 eV on a centre and 1 point on a share nine times in ten, but another choice of orbitals often changes a share by 10 to 60% of itself, and typically moves a centre by 0.1 eV, or by 0.3 for an early metal's d and 0.7 for a metal's p."}, "notes": ["Our DFT code projects the states on free atoms' orbitals, made orthogonal by Löwdin's method, and our own script averages over energy, so counts and shares are approximate.", "A shell's centre is the mean energy of the middle 80% of its filled states, over all its element's atoms, and its marks are the means around their 10% and 90% points. Its count includes its share of the bonds, so a formally empty shell has one too.", "Energies are from the Fermi level, and states are counted down to −12 eV, or −17 for Ba 5p, La 5d and B 2p. A shell may have gaps between its marks, so its centre is a mean and needn't be a level. Weight in a distant band can pull a mark far out, and the centre too.", "Densities of states are of both spins, and are converged to about 5%, except beside narrow peaks and in dips. Those at the Fermi level are averaged over about 0.1 eV, so beside a steep edge they take in its tail.", "The rest of the states lies in shells that aren't named, such as most elements' outer s, or in no orbital, as between the atoms. Most metals' empty p shells aren't projected on, so their neighbours' counts and shares take in part of that weight.", "The empty d shell of Ba is projected on for the shares, and not for the counts.", "The d shells of Ba and La are wide enough to take in part of the neighbours' states, so their weight in the filled states and at the Fermi level can be too high.", "The f shell of La is empty in the free atom, so its count is mixed in from other states, and its weight in the filled states and at the Fermi level depends much on the projection.", "These states are calculated without spin–orbit coupling, which would split Ba 5p and Pt 5d."], "structure": {"cell": {"a": 5.569, "c": 7.593}, "sites": [["Ba", "1a", 0, 0, 0], ["La", "1b", 0, 0, 0.5], ["Pt", "2d", "1/3", "2/3", 0.5], ["Pt", "6i", 0.5, 0, 0.2001], ["B", "2c", "1/3", "2/3", 0]], "relaxed_in": "r²SCAN", "starting_structure": "a calculated one from the Open Quantum Materials Database"}, "values": {"filled_shells": {"Ba 5p": {"electrons_per_atom": 5.9, "centre_eV": -13.06, "lower_mark_eV": -13.4, "upper_mark_eV": -9.0}, "La 5d": {"electrons_per_atom": 1.9, "centre_eV": -3.03, "lower_mark_eV": -5.7, "upper_mark_eV": -0.8}, "La 4f": {"electrons_per_atom": 0.2, "centre_eV": -1.95, "lower_mark_eV": -4.4, "upper_mark_eV": -0.5}, "Pt 5d": {"electrons_per_atom": 9.0, "centre_eV": -3.38, "lower_mark_eV": -5.9, "upper_mark_eV": -1.1}, "B 2p": {"electrons_per_atom": 2.6, "centre_eV": -5.11, "lower_mark_eV": -8.1, "upper_mark_eV": -1.2}}, "states_at_the_fermi_level_per_eV_per_atom": 0.24, "mean_states_per_eV_per_atom_in_ranges_from_the_fermi_level": {"−1.5 to 0 eV": 0.75, "−0.3 to 0 eV": 0.33, "0 to 0.3 eV": 0.22, "0 to 1.5 eV": 0.33}, "shares_at_the_fermi_level_percent": {"Pt 5d": 56, "B 2p": 10, "Ba 5d": 5, "La 5d": 4, "La 4f": 1, "the rest": 24}, "states_at_the_fermi_level_per_eV_per_atom_of_its_element": {"Ba 5d": 0.13, "La 5d": 0.12, "La 4f": 0.028, "Pt 5d": 0.2, "B 2p": 0.15}}, "ground_state": {"method": "r²SCAN", "program": "our DFT code", "energy_above_hull_meV_per_atom": 33, "magnetic_order": "none"}, "notes_on_the_results": {"notes": ["Within 1.5 eV of the Fermi level the density of states, per eV and atom and averaged over about 0.1 eV, is highest (1.27) at −1.15 eV. Within 1.5 eV of the Fermi level it is lowest (0.21) at +0.15 eV."]}, "run_times": {"this_property": ["Our DFT code, r²SCAN single point with density of states, 2 runs (12 atoms, 320 k-points, 1,764-point k-mesh for the density of states): 11 to 30 s each on 16 vCPUs.", "Of these, the runs added for the analysis of the shells (methods run: r²SCAN) used 8.0 vCPU-minutes.", "Of these, the runs added for the analysis of the Fermi level (methods run: r²SCAN) used 2.9 vCPU-minutes.", "A calculation may also rest on runs that weren't added for it."]}}